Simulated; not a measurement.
{"title": "HF breaking the last Si–O back bond of (*O)SiCl₃, on α-cristobalite SiO₂(101) with 4.9 Cl per nm² (after 2 HCl)", "sort": "cleavage of the last back bond", "process": "chemical etching, by neutral molecules or atoms in a vacuum, with no ions, light or solvent", "equation": "(*O)SiCl₃ + HF(g) → *OH + SiCl₃F(g)", "notation": "A star marks an atom that is bound to the rest of the solid, a dot a dangling bond, and (g) one molecule or atom in the gas.", "surface": "α-cristobalite SiO₂(101) with 4.9 Cl per nm². The surface had already been through (*O)₃SiCl + HCl(g) → (*O)₂SiCl₂ + *OH. Then came (*O)₂SiCl₂ + HCl(g) → (*O)SiCl₃ + *OH. Each earlier step gave the lowest such product that a search found, whatever its barrier.", "molecules": ["HF, hydrogen fluoride"], "series": [{"series": "A molecule breaks one of a surface atom's bonds (the proton's relay: none; the surface: α-cristobalite SiO₂(101) with 4.9 Cl per nm²; the site: 1; the bond: to *O (a back bond); the atom's end groups: Cl₃; the atom's bonds to the solid: 1; the earlier steps: 2 × HCl)", "what_changes": "the etchant", "here": "HF"}, {"series": "A molecule breaks one of a surface atom's bonds (the etchant: HF; the proton's relay: none; the atom's end groups: Cl₃; the atom's bonds to the solid: 1; the earlier steps: 2 × HCl; the kind of bond: one to the solid)", "what_changes": "the surface and its site", "here": "α-cristobalite SiO₂(101) with 4.9 Cl per nm²; site 1; (*O)SiCl₃; bond to *O (a back bond)"}, {"series": "A molecule breaks one of a surface atom's bonds (the etchant: HF; the proton's relay: none; the surface: α-cristobalite SiO₂(101) with 4.9 Cl per nm²; the site: 1; the atom's end groups at first: Cl; the kind of bond: one to the solid; the earlier steps' gas: HCl)", "what_changes": "the number of earlier steps on that atom", "here": "2, (*O)SiCl₃, bond to *O (a back bond)"}], "method": {"slab": "The slab was cut from the bulk crystal, with two sheets of tetrahedra. Its lowest layers are held at the bulk's places, and their cut bonds are capped with H. Its top was annealed with the learned potential PET-MAD-S 1.6, and r²SCAN+rVV10 then chose among several forms. For this record DFT relaxed all but the 40 held atoms of the slab's 108 (Si₃₂H₁₀O₅₆Cl₁₀), in a periodic cell of 12.86 by 12.86 Å at 99° (1.63 nm²) that is 25 Å high. The cell's sides and the held atoms' places were set beforehand, with our DFT code, another plane-wave PAW code.", "dft": "Plane-wave PAW DFT in VASP 6.6.1, with a cutoff of 500 eV, the Γ point alone, Gaussian smearing of 0.01 eV and a dipole correction. Each gas is one molecule in a box, at the same cutoff. The PAW datasets are VASP's Cl_h, F_GW_new, H_GW, O_GW_new and Si, whose projectors are applied in real space on slabs. Structures were converged on r²SCAN+rVV10's own forces, to 0.03 eV/Å unless a doubt says otherwise, by our optimiser, in which a learned potential only chooses the next point. Each energy is then a single point from a fresh start, with its total moment held at a whole number. Where a closed shell on a slab had orbitals that polarise easily, or a narrow gap, a start with opposed moments was tried too, and a triplet if that won, if the gap was narrow or, in r²SCAN+rVV10, if one atom had filled and empty levels close together. A molecule with a small gap was tried at other total moments. Other methods began from r²SCAN+rVV10's moments, and on a slab kept an open shell's total. The lowest state is given, and that search can miss a lower one. The values in HSE06-D3(BJ), rev-vdW-DF2 and RPBE are such single points on r²SCAN+rVV10's structures, and not those methods' own minima or saddles. RPBE has no dispersion term, so can put a state that dispersion binds, as it does a large adsorbed molecule, far too high. Short launches in RPBE start each run, seed its spins, and print the charges of r²SCAN+rVV10's orbitals, which they then hold still. Their energies and forces, of which VASP can warn, aren't used. HSE06's exact exchange is on VASP's coarser grid (PRECFOCK = Fast), which by an estimate puts about 1% of such cases off by 0.02 to 0.05 eV, or over 10% of a small value.", "search": "Paths were searched with the potential PET-MAD (PET-MAD-S 1.6, learned from r²SCAN without spin), with D3(BJ) added. From 1 choice of reacting atoms it relaxed 108 poses with the bonds half made, tried to climb from 14 of them to saddles, and drove the bonds from 10 other starts, and found 24 paths, repeats included. 5 of the lowest paths were then tried in DFT. The record gives one that runs downhill from the gas if there is one, and otherwise the lowest, preferring those without side reactions. Each saddle has a negative curvature in DFT, and was followed down on both sides. A lower path, or another reaction altogether, may exist. Any barrier between the gas and the path's start wasn't searched for in DFT. Beside those counts, a second search from 26 new starts, with another learned potential, offered DFT two further paths. The path that is given came from it. The lowest product was also sought by a second search, from new starts.", "clusters": "A value “on a cluster” is the slab's in HSE06-D3(BJ), plus the named method's less HSE06-D3(BJ)'s on H8Cl3FO2Si3, which is cut from each structure around the reacting atoms, with H on its 6 cut bonds. A gas is its own cluster. Those runs are PySCF's, all-electron and scalar-relativistic (X2C), with density fitting and no counterpoise correction. The functionals are in x2c-TZVPPall with added diffuse functions, and the VV10 and rVV10 terms are evaluated on densities that were converged without them. CCSD(T) is on restricted Hartree–Fock orbitals in x2c-TZVPPall, with a frozen core, and without the empty natural orbitals that MP2 and HSE06 hardly fill. MP2 adds those orbitals and the step to x2c-QZVPPall with diffuse functions, without extrapolating. Whatever the cluster leaves out, such as most of a molecule's binding by dispersion, stays the hybrid's. As a test of the cut, the change from r²SCAN+rVV10 to HSE06-D3(BJ) in the barrier differs by 0.11 eV between cluster and slab, or 12% of that value. In six steps of deposition, ωB97M-V's values on a cluster lay a mean 0.07 eV (6%) from its values on the whole slab in our DFT code, mostly binding more, and 0.19 eV (25%) for one adsorption.", "zero_point_terms": "They are harmonic, from the vibrations of 8 atoms at and around the reacting bonds, with all the others held. DFT's are from central differences of 0.03 Å, which soften the turning of an X–H, so that a free H₂'s or HF's reads up to about 200i cm⁻¹. "}, "known_errors": ["Where 17 saddles from the same search were set against experiments, mostly for small molecules on silicon and metals, r²SCAN+rVV10's energy from the gas was off by 0.38 eV on average (70% of their mean size), and too low in 16. Against seven measured activation energies of eliminations from silanes, halodisilanes and germanes in the gas, r²SCAN+rVV10 with zero-point terms was off by 0.18 eV on average (8%), and missed our mark on the changes between like reactions (0.28 eV off, or about 100% of their mean size). On those molecules ωB97M-V (7%) and CCSD(T) (5%) met our marks. The highest step of one atom's removal didn't predict the measured activation energies of eight whole etches of Si and SiO₂, and missed our mark. Three of those, all by halogens or their atoms, had a stage for which no path to a stable product was found, and the other five were off by 0.8 eV on average (about 80%). These checks, and any counts of repeated searches, are from calculations in our DFT code, another code. The quickest 26 of 28 steps that were searched afresh in both codes had the same sort of outcome, though in one a search found only a part of the path. Their r²SCAN+rVV10 barriers and other energies differed by a mean 0.018 eV (under 2%), and by at most 0.05 eV but for two reaction energies (0.13 and 0.28 eV), whose searches probably found different products. The other 2 weren't compared.", "In a random 44 steps with a whole barrier, a harder search from another seed moved that by a mean 0.04 eV (3%), and lowered no highest saddle by over 0.05 eV, but in two it found only a barrier 0.3 or 0.5 eV (5 or 48%) higher. Of eight with a partial or stray path, it lowered one by 1.05 eV (75% of those barriers' mean). Of 11 with no barrier, it gave a saddle in one. ", "Energies are electronic ones, extrapolated to no smearing, with no zero-point, thermal or entropy terms and no spin–orbit coupling. They hold for this slab and coverage, and the slab's size wasn't varied for this case.", "A surface that earlier steps prepared may not be in its lowest form. "], "reacting_bonds": {"mechanism_searched": "The reacting Si atom gains F, and the O atom from which it parts gains H.", "site_and_mechanism": "directly", "bonds_to_form": ["Si81–F109", "O85–H110"], "bonds_to_break": ["F109–H110", "Si81–O85"]}, "outcome": "One saddle was found on the path.", "values": [{"quantity": "barrier", "definition": "The energy of the saddle less that of the path's start.", "eV": {"r²SCAN+rVV10": 0.91, "CCSD(T) on a cluster": 0.99, "HSE06-D3(BJ)": 0.88, "rev-vdW-DF2": 0.84, "RPBE": 0.91, "ωB97M-V on a cluster": 0.91}, "agreement": "The slab's 3 methods with dispersion span 0.07 eV, or 8% of r²SCAN+rVV10's value.", "zero_point_term_to_add_eV": {"r²SCAN+rVV10": -0.09}}, {"quantity": "saddle's energy from the gas", "definition": "The energy of the saddle less that of the reactants apart. It's negative where the saddle lies below the gas's level.", "eV": {"r²SCAN+rVV10": 0.54, "CCSD(T) on a cluster": 0.78, "HSE06-D3(BJ)": 0.65, "rev-vdW-DF2": 0.58, "RPBE": 1.15, "ωB97M-V on a cluster": 0.66}, "agreement": "The slab's 3 methods with dispersion agree on the sign, and span 0.11 eV, or 20% of r²SCAN+rVV10's value. RPBE, without dispersion, has the same sign as r²SCAN+rVV10.", "zero_point_term_to_add_eV": {"r²SCAN+rVV10": 0.0}}, {"quantity": "reverse barrier", "definition": "The energy of the saddle less that of the path's end.", "eV": {"r²SCAN+rVV10": 0.98, "CCSD(T) on a cluster": 1.12, "HSE06-D3(BJ)": 0.99, "rev-vdW-DF2": 0.96, "RPBE": 1.8, "ωB97M-V on a cluster": 1.03}, "agreement": "The slab's 3 methods with dispersion span 0.03 eV, or 3% of r²SCAN+rVV10's value.", "zero_point_term_to_add_eV": {"r²SCAN+rVV10": -0.09}}, {"quantity": "largest rise", "definition": "Each method's own largest rise from one state to a later one, between the reactants and the products, among the states that it calculated. In r²SCAN+rVV10 it's from the path's start to the saddle.", "eV": {"r²SCAN+rVV10": 0.91, "CCSD(T) on a cluster": 0.99, "HSE06-D3(BJ)": 0.88, "rev-vdW-DF2": 0.84, "RPBE": 1.15, "ωB97M-V on a cluster": 0.91}, "agreement": "The slab's 3 methods with dispersion span 0.07 eV, or 8% of r²SCAN+rVV10's value.", "zero_point_term_to_add_eV": {"r²SCAN+rVV10": -0.09}}, {"quantity": "adsorption energy", "definition": "The energy of the path's start less that of the reactants apart. It's negative where the gas binds, before it reacts. Only places near the reacting sites were searched.", "eV": {"r²SCAN+rVV10": -0.37, "CCSD(T) on a cluster": -0.21, "HSE06-D3(BJ)": -0.23, "rev-vdW-DF2": -0.26, "RPBE": 0.25, "ωB97M-V on a cluster": -0.25}, "agreement": "The slab's 3 methods with dispersion agree on the sign, and span 0.14 eV, or 38% of r²SCAN+rVV10's value. RPBE, without dispersion, has the opposite sign to r²SCAN+rVV10.", "zero_point_term_to_add_eV": {"r²SCAN+rVV10": 0.09}}, {"quantity": "reaction energy", "definition": "The energy of the products apart less that of the reactants apart. It's negative where the step releases energy. The surface after was relaxed from this path's end, and may not be in its lowest form.", "eV": {"r²SCAN+rVV10": -0.07, "CCSD(T) on a cluster": 0.09, "HSE06-D3(BJ)": 0.11, "rev-vdW-DF2": -0.07, "RPBE": -0.98, "ωB97M-V on a cluster": 0.07}, "agreement": "The slab's 3 methods with dispersion disagree on the sign, and span 0.18 eV. RPBE, without dispersion, has the same sign as r²SCAN+rVV10. CCSD(T) on a cluster has the opposite sign to r²SCAN+rVV10. ωB97M-V on a cluster has the opposite sign to r²SCAN+rVV10.", "zero_point_term_to_add_eV": {"r²SCAN+rVV10": 0.08}}, {"quantity": "reaction energy to the lowest product found", "definition": "The same equation's energy, to the lowest product of a separate search over sites and conformers, which a learned potential proposed and DFT relaxed. No path to that product was calculated. This case's series take this value. Its route or site: directly. In it O85 is bonded to H110 and Si61; H110 is bonded to O85.", "eV": {"r²SCAN+rVV10": -0.14, "HSE06-D3(BJ)": 0.01, "rev-vdW-DF2": -0.1, "RPBE": -1.03}, "agreement": "The slab's 3 methods with dispersion lie on both sides of zero, and span 0.15 eV, or 107% of r²SCAN+rVV10's value. RPBE, without dispersion, has the same sign as r²SCAN+rVV10."}, {"quantity": "reaction energy before anything leaves", "definition": "The energy of the path's end less that of the reactants apart.", "eV": {"r²SCAN+rVV10": -0.44, "CCSD(T) on a cluster": -0.34, "HSE06-D3(BJ)": -0.34, "rev-vdW-DF2": -0.38, "RPBE": -0.65, "ωB97M-V on a cluster": -0.38}, "agreement": "The slab's 3 methods with dispersion agree on the sign, and span 0.10 eV, or 23% of r²SCAN+rVV10's value. RPBE, without dispersion, has the same sign as r²SCAN+rVV10.", "zero_point_term_to_add_eV": {"r²SCAN+rVV10": 0.1}}, {"quantity": "desorption energy of what leaves", "definition": "The energy of the products apart less that of the path's end. It includes the surface's relaxation afterwards, and no barrier to it was searched for.", "eV": {"r²SCAN+rVV10": 0.37, "CCSD(T) on a cluster": 0.43, "HSE06-D3(BJ)": 0.45, "rev-vdW-DF2": 0.31, "RPBE": -0.34, "ωB97M-V on a cluster": 0.45}, "agreement": "The slab's 3 methods with dispersion agree on the sign, and span 0.14 eV, or 38% of r²SCAN+rVV10's value. RPBE, without dispersion, has the opposite sign to r²SCAN+rVV10.", "zero_point_term_to_add_eV": {"r²SCAN+rVV10": -0.02}}], "rate_constants": {"about": "log₁₀ of rates in s⁻¹ over one saddle at one site, by harmonic transition-state theory. Each takes its method's energies, and r²SCAN+rVV10's quantum vibrations of the atoms that the zero-point terms cover, with those under 50 cm⁻¹ raised to that. The spread is that of the methods with dispersion. It isn't the whole error, since tunnelling, other paths, anharmonic motion and the other atoms' entropy are left out. None is given where a barrier is too low for the theory, or from a molecule that the method binds by under 3kT. They haven't been checked against measurements, and aren't rates of growth or etching.", "tables": [{"of": "From the gas over the saddle. It's for a free site and an ideal gas at 1 Torr, and holds while adsorbed molecules mostly desorb again. None is given where they would mostly fill the site.", "rates": [{"celsius": 25, "log10_per_second": {"r²SCAN+rVV10": -6.4, "CCSD(T) on a cluster": -10.5, "HSE06-D3(BJ)": -8.2, "rev-vdW-DF2": -7.0, "RPBE": -16.7, "ωB97M-V on a cluster": -8.3}, "spread_in_decades": 4.1}, {"celsius": 250, "log10_per_second": {"r²SCAN+rVV10": -2.7, "CCSD(T) on a cluster": -5.1, "HSE06-D3(BJ)": -3.8, "rev-vdW-DF2": -3.1, "RPBE": -8.6, "ωB97M-V on a cluster": -3.8}, "spread_in_decades": 2.4}, {"celsius": 600, "log10_per_second": {"r²SCAN+rVV10": -0.7, "CCSD(T) on a cluster": -2.1, "HSE06-D3(BJ)": -1.3, "rev-vdW-DF2": -0.9, "RPBE": -4.2, "ωB97M-V on a cluster": -1.4}, "spread_in_decades": 1.4}]}, {"of": "From the path's start over the saddle. The molecule can desorb instead, so this doesn't rank gases by how readily they react.", "rates": [{"celsius": 25, "log10_per_second": {"r²SCAN+rVV10": -1.5, "CCSD(T) on a cluster": -2.9, "HSE06-D3(BJ)": -0.9, "rev-vdW-DF2": -0.2, "RPBE": null, "ωB97M-V on a cluster": -1.5}, "spread_in_decades": 2.7}, {"celsius": 250, "log10_per_second": {"r²SCAN+rVV10": 4.5, "CCSD(T) on a cluster": null, "HSE06-D3(BJ)": 4.8, "rev-vdW-DF2": 5.2, "RPBE": null, "ωB97M-V on a cluster": 4.5}}, {"celsius": 600, "log10_per_second": {"r²SCAN+rVV10": 7.7, "CCSD(T) on a cluster": null, "HSE06-D3(BJ)": null, "rev-vdW-DF2": null, "RPBE": null, "ωB97M-V on a cluster": null}}]}, {"of": "Backwards from the path's end over the saddle. The molecule can desorb instead, so this doesn't rank gases by how readily they react.", "rates": [{"celsius": 25, "log10_per_second": {"r²SCAN+rVV10": -3.2, "CCSD(T) on a cluster": -5.6, "HSE06-D3(BJ)": -3.4, "rev-vdW-DF2": -2.8, "RPBE": null, "ωB97M-V on a cluster": -4.1}, "spread_in_decades": 2.8}, {"celsius": 250, "log10_per_second": {"r²SCAN+rVV10": 3.1, "CCSD(T) on a cluster": 1.7, "HSE06-D3(BJ)": 3.0, "rev-vdW-DF2": 3.3, "RPBE": null, "ωB97M-V on a cluster": 2.6}, "spread_in_decades": 1.6}, {"celsius": 600, "log10_per_second": {"r²SCAN+rVV10": 6.4, "CCSD(T) on a cluster": 5.6, "HSE06-D3(BJ)": 6.4, "rev-vdW-DF2": 6.6, "RPBE": null, "ωB97M-V on a cluster": 6.1}, "spread_in_decades": 1.0}]}]}, "states": {"about": "All of these are r²SCAN+rVV10's, unless a key names another method. An atom's number is its place in the cell, and a bonded neighbour is any atom within about 1.3 times the sum of the covalent radii, which at a saddle can be a mere contact. Energies count from the surface before the step, with any arriving gas far away. An imaginary wavenumber is from DFT's curvature along a direction that the optimiser's model gave, so its size is roughly a lower limit. Stiff vibrations are the harmonic ones above 1300 cm⁻¹, of the atoms around the reacting bonds alone. A slab's gap and edges are those of the whole thin slab at its k-points, surface states and underside included, so they aren't the material's own. Where a molecule has no bound empty level, its LUMO is a state of its box. The dipole is the whole cell's, and is positive where its positive end is on top. Bader's charges are from VASP's smooth valence density, in basins that critic2 found, and in tests lay up to 0.23 e from those of our DFT code (about 6% of Si's, and 10% of H's). ", "in_order": [{"state": "the surface before the step", "is": "a minimum", "lengths_Å": {"Si81–O85": 1.62}, "bonded_neighbours_Å": {"Si81": "O85 1.62, Cl101 2.01, Cl105 2.02, Cl107 2.03", "O85": "Si81 1.62, Si61 1.63"}, "bader_charges_e": {"Si81": 3.0, "O85": -1.62}, "gap_eV": {"r²SCAN+rVV10": 6.57, "HSE06-D3(BJ)": 7.47}, "band_edges_from_the_vacuum_eV": {"r²SCAN+rVV10": {"highest_filled": -8.27, "lowest_empty": -1.7}, "HSE06-D3(BJ)": {"highest_filled": -8.94, "lowest_empty": -1.47}}, "dipole_e_Å": -0.5, "angles_deg": {"Si81–O85–Si61": 143}}, {"state": "the arriving gas", "is": "a molecule of HF", "lengths_Å": {"F109–H110": 0.92}, "stiff_vibrations_per_cm": [4055], "bonded_neighbours_Å": {"F109": "H110 0.92", "H110": "F109 0.92"}, "bader_charges_e": {"F109": -0.77, "H110": 0.77}, "homo_lumo_gap_eV": {"r²SCAN+rVV10": 9.72, "HSE06-D3(BJ)": 10.73}}, {"state": "the path's start", "is": "a minimum", "energy_eV": -0.37, "lengths_Å": {"Si81–F109": 2.92, "O85–H110": 2.67, "F109–H110": 0.95, "Si81–O85": 1.62}, "stiff_vibrations_per_cm": [3353], "bonded_neighbours_Å": {"Si81": "O85 1.62, Cl101 2.01, Cl105 2.03, Cl107 2.04", "O85": "Si81 1.62, Si61 1.62", "F109": "H110 0.95", "H110": "F109 0.95"}, "bader_charges_e": {"Si81": 3.0, "O85": -1.62, "F109": -0.82, "H110": 0.77, "sum over the atoms from the gas": -0.05}, "gap_eV": {"r²SCAN+rVV10": 6.3, "HSE06-D3(BJ)": 7.22}, "dipole_e_Å": -0.65}, {"state": "the saddle", "is": "a saddle", "energy_eV": 0.54, "lengths_Å": {"Si81–F109": 1.65, "O85–H110": 1.27, "F109–H110": 2.23, "Si81–O85": 1.78}, "angles_deg": {"H110–F109–Si81": 76, "O85–Si81–F109": 86, "F109–H110–O85": 78, "Si81–O85–H110": 105}, "imaginary_wavenumber_per_cm": 430, "stiff_vibrations_per_cm": [1548], "bonded_neighbours_Å": {"Si81": "F109 1.65, O85 1.78, Cl101 2.06, Cl107 2.12, Cl105 2.17", "O85": "Si61 1.64, Si81 1.78", "F109": "Si81 1.65", "H110": "O78 1.15"}, "bader_charges_e": {"Si81": 3.03, "O85": -1.57, "F109": -0.86, "H110": 0.69}, "gap_eV": {"r²SCAN+rVV10": 5.03, "HSE06-D3(BJ)": 5.99}, "dipole_e_Å": -1.09, "other_bonds_since_the_reactants": "O78–H110 formed"}, {"state": "the path's end", "is": "a minimum", "energy_eV": -0.44, "lengths_Å": {"Si81–F109": 1.57, "O85–H110": 0.97, "F109–H110": 2.89, "Si81–O85": 3.3}, "stiff_vibrations_per_cm": [3646], "bonded_neighbours_Å": {"Si81": "F109 1.57, Cl105 2.01, Cl101 2.01, Cl107 2.03", "O85": "H110 0.97, Si61 1.61", "F109": "Si81 1.57", "H110": "O85 0.97"}, "bader_charges_e": {"Si81": 3.02, "O85": -1.48, "F109": -0.83, "H110": 0.68}, "gap_eV": {"r²SCAN+rVV10": 6.68, "HSE06-D3(BJ)": 7.61}, "dipole_e_Å": -0.46}, {"state": "the surface after the step", "is": "a minimum", "lengths_Å": {"O85–H110": 0.97}, "stiff_vibrations_per_cm": [3705], "bonded_neighbours_Å": {"O85": "H110 0.97, Si61 1.61", "H110": "O85 0.97"}, "bader_charges_e": {"O85": -1.48, "H110": 0.69}, "gap_eV": {"r²SCAN+rVV10": 6.7, "HSE06-D3(BJ)": 7.68}, "band_edges_from_the_vacuum_eV": {"r²SCAN+rVV10": {"highest_filled": -8.51, "lowest_empty": -1.81}, "HSE06-D3(BJ)": {"highest_filled": -9.23, "lowest_empty": -1.56}}, "dipole_e_Å": -0.6}, {"state": "the leaving gas", "is": "a molecule of SiCl₃F", "lengths_Å": {"Si81–F109": 1.57}, "bonded_neighbours_Å": {"Si81": "F109 1.57, Cl105 2.01, Cl107 2.01, Cl101 2.01", "F109": "Si81 1.57"}, "bader_charges_e": {"Si81": 3.03, "F109": -0.83}, "homo_lumo_gap_eV": {"r²SCAN+rVV10": 7.5, "HSE06-D3(BJ)": 8.21}}]}, "structures": {"about": "Positions in Å of the reacting groups and the atoms that hold them, with the vacuum along +z. The minima and saddles are r²SCAN+rVV10's. The slab is periodic in its plane, so two bonded atoms may be printed a cell apart.", "the path's start": "Si61 7.61 13.96 11.80; O78 3.99 13.16 12.30; Si81 6.96 12.83 14.56; O85 6.84 13.16 12.98; Cl101 7.17 14.42 15.77; Cl105 8.59 11.67 14.91; Cl107 5.32 11.72 15.05; F109 4.77 14.71 14.14; H110 4.41 14.16 13.46", "the saddle": "Si61 7.56 13.99 11.80; O78 4.31 12.77 12.03; Si81 6.28 13.20 14.62; O85 6.45 13.38 12.85; Cl101 7.03 14.50 16.03; Cl105 8.10 12.02 14.64; Cl107 5.11 11.49 15.06; F109 4.91 14.11 14.45; H110 5.26 13.29 12.41", "the path's end": "Si61 7.54 13.98 11.79; O78 3.99 13.07 12.29; Si81 6.44 12.54 16.15; O85 6.64 13.31 12.95; Cl101 6.22 12.37 18.14; Cl105 8.23 11.83 15.58; Cl107 4.93 11.54 15.24; F109 6.31 14.06 15.78; H110 5.71 13.59 12.99"}, "run_times": ["search for the lowest product with the learned potential PET-MAD and D3(BJ), 3 runs (106 to 110 atoms): 230 to 461 s each on 16 vCPUs (AMD EPYC).", "relaxations with the learned potential PET-MAD and D3(BJ) (108 atoms): 493 s on 8 vCPUs (AMD EPYC).", "search for the step's paths with the learned potential PET-MAD and D3(BJ) (110 atoms): 1,280 s on 16 vCPUs (AMD EPYC).", "starts for a second search with the learned potential PET-MAD and D3(BJ) (110 atoms): 441 s on 8 vCPUs (AMD EPYC).", "searches for saddles and their ends with a learned potential, and not DFT (110 atoms): 58 s on one shared H100.", "single points on a second search's paths with the learned potential PET-MAD and D3(BJ) (110 atoms): 101 s on 4 vCPUs (AMD EPYC).", "first guesses at the step's saddles with the learned potential PET-MAD and D3(BJ) (110 atoms): 446 s on 16 vCPUs (AMD EPYC).", "relaxations with a learned potential, and not DFT (105 atoms): 16 s on one shared H100.", "checks of the proposed structures with the learned potential PET-MAD and D3(BJ) (110 atoms): 35 s on 8 vCPUs (AMD EPYC).", "single points of a molecule or a capped cluster in HSE06-D3(BJ), ωB97M-V, r²SCAN+rVV10, in a triple-zeta basis, in PySCF, 7 runs (2 to 17 atoms): 10 to 190 s each on 8 vCPUs (AMD EPYC, Intel Xeon).", "CCSD(T) of a molecule or a capped cluster in a triple-zeta basis, with MP2 in a quadruple-zeta one, in PySCF, 4 runs (15 to 17 atoms): 458 to 1,198 s each on 16 vCPUs (AMD EPYC, Intel Xeon).", "CCSD(T) of a molecule or a capped cluster in a triple-zeta basis, with MP2 in a quadruple-zeta one, in PySCF, 3 runs (2 to 12 atoms): 10 to 57 s each on 8 vCPUs (AMD EPYC)."]}